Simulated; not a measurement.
{"formula": "VSn2", "space_group": "Fddd", "property": "pair of antisites", "of": {"defect": "Sn and V on each other's sites", "charge": 0}, "method": {"name": "r²SCAN supercell, relaxed in a fixed cell", "program": "dft", "known_error": "It wasn't checked against measurement; in seven tests a larger cell changed it by up to 0.34 eV, and may change it by more where the two atoms aren't neighbours or leave their sites."}, "notes": ["An element's sites are numbered in the order in which the structure lists them.", "The values leave out spin–orbit coupling.", "The remaining notes are on the crystal's structure and ground state.", "r²SCAN puts grey tin, the reference for Sn, about 0.1 eV per atom too far below white tin, the metal (against the real difference in Mehl et al., arXiv:2010.07168). So a metal's formation energy can be about 0.1 eV too high for each Sn atom, as our fit to measured intermetallics also finds, with a wide scatter. That changes its energy above the hull only where elemental Sn is a competing phase.", "r²SCAN can give a metal moments that are too large, or that the real one lacks, and can choose the wrong order.", "r²SCAN's large moments on V made several metals' volumes over 5% too large in our tests."], "caution": "The crystal's structure or ground state is in some doubt; see the notes after the results.", "structure": {"origin_choice": 2, "cell": {"a": 5.513, "b": 9.616, "c": 18.75}, "sites": [["V", "16g", 0.125, 0.125, 0.2521], ["Sn", "16f", 0.125, 0.2904, 0.125], ["Sn", "16g", 0.125, 0.125, 0.5421]], "relaxed_in": "r²SCAN", "starting_structure": "a measured one from the Crystallography Open Database"}, "values": {"energy_to_exchange_two_nearby_atoms_eV": null}, "ground_state": {"method": "r²SCAN", "program": "dft", "energy_above_hull_meV_per_atom": 38, "magnetic_order": "antiferromagnetic"}, "notes_on_the_results": {"notes": ["Its energy isn't settled. The crystal itself has a lower form, into which the defect lets it relax. With both atoms back on their own sites, the supercell of 48 atoms relaxes to 12 meV per atom under the crystal, or 0.57 eV in all. There V has moved furthest, by 0.07 Å, and to within 0.1 Å the space group is Fddd. It changes the moments of atoms over 5.3 Å away by up to 0.4 μB, so the supercell has left the crystal's magnetic state. In a supercell of 48 atoms that repeats every 10.5 Å, the calculation gave 2.25 eV for the exchange of Sn1–V (2.78 Å). The swap is set against the supercell relaxed without it, which lies 0.57 eV under the undistorted crystal. The cell's net moment changed by 0.69 μB. A lone swap's energy in this crystal may be very different, so nothing here counts as a value. A learned potential (PET-OMat) gave DFT its first guess.", "The remaining notes are on the crystal's structure and ground state.", "Learned potentials relaxed some other structures of this formula and put them higher, and DFT didn't calculate them, so one may still be lower.", "In its magnetic order, a distortion strains the crystal by up to 0.4% and shifts atoms by up to 0.06 Å, which is averaged out in the structure that is given."]}, "run_times": {"this_property": ["The learned potential PET-OMat, relaxations of a supercell with an antisite pair (48 atoms, 22 defect positions): 69 s on 16 vCPUs (AMD EPYC).", "r²SCAN relaxation in a fixed cell, with its SCF unconverged, 20 runs (48 atoms, 3×3×3 k-mesh, spin-polarised): from 19 min to 76 min on 16 vCPUs, summing to 13 h.", "r²SCAN relaxation in a fixed cell, 20 runs (48 atoms, 3×3×3 k-mesh, spin-polarised): from 66 min to 2.5 h (both of those: 6 steps) on 32 vCPUs, summing to 33 h.", "r²SCAN relaxation in a fixed cell, 9 runs (48 atoms, 3×3×3 k-mesh, spin-polarised): from 26 min (5 steps) to 81 min (7 steps) on 16 vCPUs, summing to 6.8 h.", "r²SCAN single point, 21 runs (spin-polarised): from 85 s (24 atoms, 54 k-points) to 11 min (24 atoms, 360 k-points) on 16 vCPUs, summing to 2.8 h.", "r²SCAN single point, 7 runs (48 atoms, spin-polarised): from 19 min to 66 min (both of those: 3×3×3 k-mesh) on 32 vCPUs, summing to 5.6 h.", "r²SCAN single point, with its SCF unconverged, 2 runs (48 atoms, 3×3×3 k-mesh, spin-polarised): 15 to 29 min each on 16 vCPUs (AMD EPYC).", "Together these used 1620 vCPU-hours.", "Its runs, timed or not, include those on the perfect crystal."]}}